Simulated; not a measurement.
{"material": "amorphous Zr₀.₉P₀.₁O₂.₀₅ on Ge", "family": "amorphous insulators on silicon, germanium and other cubic channels", "design": {"channel": "Ge", "host": "Zr", "guest": "P", "share": 0.1, "nitrogen": 0}, "what": "one periodic stack of amorphous Zr₀.₉P₀.₁O₂.₀₅ and Ge(001), with two interfaces", "formula": "Zr36Ge88O98P4", "method": "A stack is periodic, with two abrupt interfaces on Ge(001), and has no native oxide, interlayer, hydrogen or fixed charge. The insulator has just enough extra anions to take the electrons of the faces' cut bonds. The insulator was melted and quenched between the faces by the learned potential PET-MAD, with every mass set to 25 u, under restraints that keep the channel whole, its back bonds free of anions, the anions apart and the film unpolarised. Then r²SCAN relaxed it for up to about eight steps at one k-point, with the channel's inner planes held, and lined up the two sides by the potentials at their atoms. The insulator's edges are medians over 6 cells of the glass alone, which PET-MAD quenched and r²SCAN relaxed. They are from PBE0 with 1/ε∞ of exact exchange, in one snapshot of PET-MAD's zero-point and 300 K vibrations. The channel's edges are HSE06's at r²SCAN's lattice, with the valence edge raised as spin–orbit coupling raises r²SCAN's. The code is our DFT code, but for the channel's lattice and spin–orbit shift and the glass's ε∞, which are VASP's.", "check_against_measurements": {"summary": "This method failed its check, against internal photoemission from one group on 12 channels and photoemission from seven groups on silicon. Between channels, a change in the insulator's conduction edge over the channel's valence edge was 0.68 eV off (root mean square), where 0.5 was allowed and predicting no change gives 0.70. A change of insulator was 0.69 eV off for electrons, against 0.64, and 0.87 for holes, against 0.92. Without silica, both were about twice as far off as predicting no change. Against internal photoemission, the conduction edges of insulators other than silica lay 0.5 eV too low on silicon, on average, and 0.5 eV too high on germanium. Barriers for holes were 0.7 eV too high on average, and Al₂O₃'s and HfO₂'s on silicon 0.9 to 2.3 eV too high. Nine of the alloy channels weren't compared, SiGe among them. The channel's gap, which the barrier for electrons subtracts, is unchecked, as are the density, the permittivity and the bonds.", "properties": {}}, "caveats": ["The potential feels no long-range field, and it sets where the ions near the interface end up, and so the interface's dipole. Melting eight pairs again in r²SCAN moved their mean barriers by up to 0.7 eV, and the standard errors leave that out.", "A stack has a gap if r²SCAN gives it over 0.3 eV at its one k-point. The others are averaged in, and the mean is unsound if they are the majority.", "By our own rule, a cell is partly crystallised if its cations' strongest Bragg peak is over half a perfect crystal's. Glassy ones have 0.15 to 0.4 of it, and some lie between.", "The hybrid's gaps of these glasses can miss those of real films by about 2 eV either way. Silica's is 9.9 eV against a measured 8.9 (Afanas'ev and Stesmans, 2000)."], "this_stack": {"electron_barrier_ev": 2.285, "hole_barrier_ev": 2.893, "r2scan_gap_at_one_k_point_ev": 0.934}, "mean_of_all_stacks": {"electron_barrier_ev": 2.215, "hole_barrier_ev": 2.963, "percent_with_a_gap": 100.0}, "partly_crystallised": false, "strongest_bragg_peak_of_the_cations": 0.252, "mean_atom_of_the_channel_faces": {"bonds_to_insulator_anions": 2.125, "bonds_to_insulator_cations": 0.0, "bonds_along_the_face": 0.0, "share_with_under_four_bonds": 0.0}, "largest_force_left_ev_angstrom": 0.169, "quench_ps": 13.8, "structure_from_learned_potential": {"lattice_angstrom": [[11.361, 0.0, 0.0], [0.0, 11.361, 0.0], [0.0, 0.0, 31.083]], "sites_fractional": [["Ge", 0.9875, 0.9773, 0.4636], ["Ge", 0.2715, 0.2672, 0.4596], ["Ge", 0.0223, 0.5317, 0.4597], ["Ge", 0.2267, 0.7333, 0.4473], ["Ge", 0.517, 0.0238, 0.4544], ["Ge", 0.7271, 0.2416, 0.4528], ["Ge", 0.4796, 0.4773, 0.4517], ["Ge", 0.7638, 0.7771, 0.4627], ["Ge", 0.1249, 0.3788, 0.4157], ["Ge", 0.3701, 0.1276, 0.4107], ["Ge", 0.1121, 0.8773, 0.409], ["Ge", 0.3731, 0.6209, 0.4083], ["Ge", 0.6202, 0.3753, 0.4061], ["Ge", 0.8795, 0.1216, 0.4162], ["Ge", 0.6314, 0.8791, 0.4122], ["Ge", 0.8715, 0.6323, 0.4153], ["Ge", 0.0004, 0.2511, 0.3693], ["Ge", 0.2473, 0.9987, 0.3664], ["Ge", 0.9931, 0.7479, 0.3651], ["Ge", 0.2467, 0.4959, 0.3653], ["Ge", 0.4965, 0.2467, 0.3637], ["Ge", 0.7541, 0.004, 0.3665], ["Ge", 0.5019, 0.7527, 0.3671], ["Ge", 0.7532, 0.5042, 0.3669], ["Ge", 0.125, 0.125, 0.3198], ["Ge", 0.375, 0.375, 0.3198], ["Ge", 0.125, 0.625, 0.3198], ["Ge", 0.375, 0.875, 0.3198], ["Ge", 0.625, 0.125, 0.3198], ["Ge", 0.875, 0.375, 0.3198], ["Ge", 0.625, 0.625, 0.3198], ["Ge", 0.875, 0.875, 0.3198], ["Ge", 0.0, 0.0, 0.2741], ["Ge", 0.25, 0.25, 0.2741], ["Ge", 0.0, 0.5, 0.2741], ["Ge", 0.25, 0.75, 0.2741], ["Ge", 0.5, 0.0, 0.2741], ["Ge", 0.75, 0.25, 0.2741], ["Ge", 0.5, 0.5, 0.2741], ["Ge", 0.75, 0.75, 0.2741], ["Ge", 0.125, 0.375, 0.2284], ["Ge", 0.375, 0.125, 0.2284], ["Ge", 0.125, 0.875, 0.2284], ["Ge", 0.375, 0.625, 0.2284], ["Ge", 0.625, 0.375, 0.2284], ["Ge", 0.875, 0.125, 0.2284], ["Ge", 0.625, 0.875, 0.2284], ["Ge", 0.875, 0.625, 0.2284], ["Ge", 0.0, 0.25, 0.1827], ["Ge", 0.25, 0.0, 0.1827], ["Ge", 0.0, 0.75, 0.1827], ["Ge", 0.25, 0.5, 0.1827], ["Ge", 0.5, 0.25, 0.1827], ["Ge", 0.75, 0.0, 0.1827], ["Ge", 0.5, 0.75, 0.1827], ["Ge", 0.75, 0.5, 0.1827], ["Ge", 0.125, 0.125, 0.1371], ["Ge", 0.375, 0.375, 0.1371], ["Ge", 0.125, 0.625, 0.1371], ["Ge", 0.375, 0.875, 0.1371], ["Ge", 0.625, 0.125, 0.1371], ["Ge", 0.875, 0.375, 0.1371], ["Ge", 0.625, 0.625, 0.1371], ["Ge", 0.875, 0.875, 0.1371], ["Ge", 0.0146, 0.9892, 0.094], ["Ge", 0.2501, 0.253, 0.0881], ["Ge", 0.9992, 0.5032, 0.0894], ["Ge", 0.2544, 0.7457, 0.0909], ["Ge", 0.5028, 0.0035, 0.0894], ["Ge", 0.7557, 0.2436, 0.0894], ["Ge", 0.5129, 0.4904, 0.0895], ["Ge", 0.7416, 0.758, 0.0909], ["Ge", 0.127, 0.385, 0.0402], ["Ge", 0.3757, 0.1197, 0.0419], ["Ge", 0.1427, 0.88, 0.0448], ["Ge", 0.3959, 0.6305, 0.0476], ["Ge", 0.6344, 0.363, 0.039], ["Ge", 0.8975, 0.1169, 0.0505], ["Ge", 0.6301, 0.888, 0.0409], ["Ge", 0.8674, 0.6351, 0.0476], ["Ge", 0.0346, 0.2198, 0.0008], ["Ge", 0.2784, 0.9829, 0.9881], ["Ge", 0.9851, 0.7744, 0.0045], ["Ge", 0.275, 0.5132, 0.9991], ["Ge", 0.4791, 0.2654, 0.9916], ["Ge", 0.7919, 0.9913, 0.0007], ["Ge", 0.4926, 0.7692, 0.9964], ["Ge", 0.7828, 0.4837, 0.9996], ["Zr", 0.4527, 0.8331, 0.835], ["O", 0.6994, 0.961, 0.6987], ["O", 0.7469, 0.5204, 0.945], ["O", 0.1008, 0.3407, 0.6985], ["O", 0.2541, 0.0934, 0.6163], ["Zr", 0.4428, 0.6651, 0.6369], ["O", 0.8943, 0.6474, 0.8115], ["O", 0.9849, 0.9015, 0.828], ["Zr", 0.6736, 0.0089, 0.8457], ["O", 0.9851, 0.0054, 0.9097], ["Zr", 0.7887, 0.697, 0.6139], ["O", 0.1247, 0.0399, 0.7893], ["Zr", 0.8508, 0.1466, 0.91], ["O", 0.7587, 0.6147, 0.6721], ["O", 0.8172, 0.1171, 0.8404], ["O", 0.5698, 0.3959, 0.8081], ["O", 0.0684, 0.8159, 0.6569], ["O", 0.707, 0.7526, 0.7585], ["O", 0.2417, 0.2016, 0.509], ["O", 0.6591, 0.0662, 0.5702], ["Zr", 0.574, 0.6411, 0.5462], ["O", 0.0705, 0.5166, 0.7598], ["P", 0.0586, 0.8746, 0.701], ["Zr", 0.9655, 0.1198, 0.8038], ["O", 0.2868, 0.7052, 0.6146], ["O", 0.9862, 0.8001, 0.7317], ["O", 0.7639, 0.2977, 0.8964], ["O", 0.2838, 0.935, 0.55], ["O", 0.0576, 0.0238, 0.51], ["O", 0.0722, 0.1938, 0.5876], ["O", 0.9291, 0.4492, 0.9814], ["O", 0.8449, 0.4412, 0.7878], ["O", 0.9915, 0.2245, 0.9458], ["O", 0.5998, 0.7228, 0.6064], ["O", 0.4698, 0.7636, 0.6934], ["Zr", 0.6681, 0.9903, 0.6281], ["O", 0.05, 0.6865, 0.9612], ["O", 0.4071, 0.9738, 0.7203], ["Zr", 0.9786, 0.3722, 0.7455], ["O", 0.7385, 0.5692, 0.5652], ["O", 0.7235, 0.3088, 0.5839], ["O", 0.8575, 0.9896, 0.7643], ["O", 0.3249, 0.9161, 0.7952], ["O", 0.8928, 0.2035, 0.7493], ["O", 0.0466, 0.2944, 0.7993], ["O", 0.2384, 0.137, 0.699], ["Zr", 0.6516, 0.6293, 0.9056], ["O", 0.766, 0.1133, 0.9673], ["O", 0.4779, 0.5334, 0.5885], ["O", 0.4092, 0.549, 0.8004], ["O", 0.1778, 0.9208, 0.9468], ["Zr", 0.2355, 0.4653, 0.6905], ["O", 0.095, 0.4746, 0.9119], ["O", 0.4039, 0.509, 0.6668], ["O", 0.3713, 0.1872, 0.7873], ["O", 0.5815, 0.1626, 0.8604], ["O", 0.5662, 0.7131, 0.9505], ["Zr", 0.1351, 0.1002, 0.9183], ["O", 0.0041, 0.9955, 0.6916], ["O", 0.1102, 0.555, 0.6588], ["O", 0.4628, 0.9748, 0.506], ["O", 0.7372, 0.1435, 0.6556], ["Zr", 0.3923, 0.3588, 0.8004], ["O", 0.9521, 0.6731, 0.5917], ["O", 0.3812, 0.3714, 0.4732], ["O", 0.3705, 0.3887, 0.9805], ["O", 0.8293, 0.4204, 0.7006], ["O", 0.4887, 0.2601, 0.9334], ["Zr", 0.2791, 0.0694, 0.7575], ["Zr", 0.8364, 0.4298, 0.5508], ["P", 0.7155, 0.4991, 0.6932], ["O", 0.7713, 0.8516, 0.8377], ["P", 0.851, 0.526, 0.8251], ["O", 0.2899, 0.5768, 0.9444], ["O", 0.2002, 0.7394, 0.7947], ["O", 0.4139, 0.3034, 0.8632], ["Zr", 0.8622, 0.8153, 0.7826], ["O", 0.4747, 0.2817, 0.5677], ["O", 0.8775, 0.8754, 0.4798], ["Zr", 0.949, 0.5529, 0.9287], ["O", 0.2674, 0.6322, 0.7239], ["O", 0.6431, 0.5246, 0.7332], ["O", 0.9174, 0.4042, 0.6044], ["O", 0.6527, 0.4213, 0.6591], ["O", 0.7905, 0.8668, 0.6202], ["O", 0.1526, 0.1191, 0.9861], ["O", 0.1849, 0.8943, 0.7176], ["O", 0.2449, 0.0399, 0.8674], ["O", 0.0258, 0.1855, 0.8677], ["Zr", 0.0934, 0.3524, 0.8639], ["Zr", 0.2181, 0.5656, 0.7857], ["O", 0.4726, 0.2211, 0.6572], ["O", 0.4988, 0.9629, 0.6339], ["Zr", 0.6117, 0.3366, 0.8708], ["Zr", 0.1305, 0.2147, 0.6493], ["Zr", 0.3552, 0.406, 0.913], ["O", 0.9557, 0.4746, 0.5054], ["O", 0.1322, 0.6376, 0.4775], ["Zr", 0.2147, 0.7552, 0.9268], ["O", 0.5504, 0.5339, 0.4959], ["Zr", 0.3852, 0.074, 0.6601], ["Zr", 0.8495, 0.0787, 0.7056], ["O", 0.2374, 0.4357, 0.8371], ["O", 0.362, 0.8353, 0.9743], ["Zr", 0.174, 0.096, 0.553], ["O", 0.5769, 0.9446, 0.7943], ["O", 0.685, 0.7445, 0.5082], ["O", 0.2631, 0.346, 0.637], ["O", 0.4379, 0.7708, 0.5382], ["Zr", 0.1665, 0.8861, 0.8338], ["O", 0.7511, 0.3058, 0.504], ["O", 0.3099, 0.8401, 0.4781], ["O", 0.8339, 0.6927, 0.9051], ["O", 0.2249, 0.2735, 0.9052], ["O", 0.8817, 0.8721, 0.9765], ["Zr", 0.6181, 0.2139, 0.5455], ["Zr", 0.5766, 0.5876, 0.7942], ["Zr", 0.8962, 0.8597, 0.8872], ["O", 0.9314, 0.4769, 0.8614], ["Zr", 0.4413, 0.3693, 0.6233], ["Zr", 0.1101, 0.6805, 0.62], ["O", 0.5659, 0.6971, 0.8503], ["Zr", 0.8121, 0.3071, 0.6423], ["O", 0.3103, 0.7917, 0.8731], ["O", 0.9464, 0.2051, 0.6648], ["O", 0.4751, 0.7462, 0.7749], ["O", 0.3428, 0.0733, 0.9436], ["Zr", 0.3276, 0.791, 0.738], ["O", 0.5016, 0.9627, 0.8754], ["P", 0.3726, 0.8768, 0.5211], ["O", 0.6101, 0.143, 0.4762], ["O", 0.7226, 0.5344, 0.8443], ["O", 0.5259, 0.4832, 0.9001], ["O", 0.0856, 0.7815, 0.8843], ["O", 0.2899, 0.4114, 0.7503], ["Zr", 0.5886, 0.8667, 0.7349], ["O", 0.7606, 0.9776, 0.9025], ["Zr", 0.4087, 0.117, 0.8872]]}, "structure_after_r2scan": {"lattice_angstrom": [[11.361, 0.0, 0.0], [0.0, 11.361, 0.0], [0.0, 0.0, 31.083]], "sites_fractional": [["Ge", 0.9839, 0.9717, 0.4642], ["Ge", 0.2695, 0.2631, 0.459], ["Ge", 0.0193, 0.527, 0.4608], ["Ge", 0.2222, 0.7264, 0.4481], ["Ge", 0.5155, 0.0203, 0.4531], ["Ge", 0.7246, 0.2368, 0.4531], ["Ge", 0.4776, 0.4697, 0.4522], ["Ge", 0.7611, 0.7749, 0.4624], ["Ge", 0.1235, 0.3772, 0.4164], ["Ge", 0.3675, 0.1238, 0.4108], ["Ge", 0.1103, 0.8721, 0.4097], ["Ge", 0.3733, 0.6181, 0.4101], ["Ge", 0.6199, 0.3719, 0.4065], ["Ge", 0.8793, 0.1197, 0.4172], ["Ge", 0.6306, 0.8772, 0.4119], ["Ge", 0.8703, 0.6291, 0.4164], ["Ge", 0.9995, 0.2501, 0.3688], ["Ge", 0.2447, 0.9954, 0.3659], ["Ge", 0.9906, 0.7452, 0.3649], ["Ge", 0.2463, 0.4953, 0.3655], ["Ge", 0.4949, 0.2443, 0.3636], ["Ge", 0.7538, 0.0032, 0.3663], ["Ge", 0.5002, 0.7505, 0.3668], ["Ge", 0.7522, 0.5023, 0.3665], ["Ge", 0.125, 0.125, 0.3198], ["Ge", 0.375, 0.375, 0.3198], ["Ge", 0.125, 0.625, 0.3198], ["Ge", 0.375, 0.875, 0.3198], ["Ge", 0.625, 0.125, 0.3198], ["Ge", 0.875, 0.375, 0.3198], ["Ge", 0.625, 0.625, 0.3198], ["Ge", 0.875, 0.875, 0.3198], ["Ge", 0.0, 0.0, 0.2741], ["Ge", 0.25, 0.25, 0.2741], ["Ge", 0.0, 0.5, 0.2741], ["Ge", 0.25, 0.75, 0.2741], ["Ge", 0.5, 0.0, 0.2741], ["Ge", 0.75, 0.25, 0.2741], ["Ge", 0.5, 0.5, 0.2741], ["Ge", 0.75, 0.75, 0.2741], ["Ge", 0.125, 0.375, 0.2284], ["Ge", 0.375, 0.125, 0.2284], ["Ge", 0.125, 0.875, 0.2284], ["Ge", 0.375, 0.625, 0.2284], ["Ge", 0.625, 0.375, 0.2284], ["Ge", 0.875, 0.125, 0.2284], ["Ge", 0.625, 0.875, 0.2284], ["Ge", 0.875, 0.625, 0.2284], ["Ge", 0.0, 0.25, 0.1827], ["Ge", 0.25, 0.0, 0.1827], ["Ge", 0.0, 0.75, 0.1827], ["Ge", 0.25, 0.5, 0.1827], ["Ge", 0.5, 0.25, 0.1827], ["Ge", 0.75, 0.0, 0.1827], ["Ge", 0.5, 0.75, 0.1827], ["Ge", 0.75, 0.5, 0.1827], ["Ge", 0.125, 0.125, 0.1371], ["Ge", 0.375, 0.375, 0.1371], ["Ge", 0.125, 0.625, 0.1371], ["Ge", 0.375, 0.875, 0.1371], ["Ge", 0.625, 0.125, 0.1371], ["Ge", 0.875, 0.375, 0.1371], ["Ge", 0.625, 0.625, 0.1371], ["Ge", 0.875, 0.875, 0.1371], ["Ge", 0.0107, 0.9936, 0.0951], ["Ge", 0.2481, 0.2536, 0.0876], ["Ge", 0.9976, 0.5034, 0.09], ["Ge", 0.2539, 0.7456, 0.0908], ["Ge", 0.499, 0.0068, 0.0893], ["Ge", 0.75, 0.2457, 0.0903], ["Ge", 0.5145, 0.4901, 0.0892], ["Ge", 0.7389, 0.7571, 0.0913], ["Ge", 0.122, 0.3853, 0.0396], ["Ge", 0.3732, 0.1253, 0.0403], ["Ge", 0.1376, 0.8831, 0.047], ["Ge", 0.3957, 0.6276, 0.0468], ["Ge", 0.6345, 0.3621, 0.0369], ["Ge", 0.8881, 0.1176, 0.0522], ["Ge", 0.6219, 0.8847, 0.041], ["Ge", 0.8656, 0.6334, 0.0487], ["Ge", 0.0183, 0.2217, 0.0019], ["Ge", 0.259, 0.9933, 0.9909], ["Ge", 0.9809, 0.7772, 0.0092], ["Ge", 0.2793, 0.503, 0.0002], ["Ge", 0.4726, 0.2667, 0.9876], ["Ge", 0.7847, 0.9886, 0.0036], ["Ge", 0.481, 0.772, 0.9947], ["Ge", 0.7744, 0.4961, 0.998], ["Zr", 0.434, 0.8266, 0.8357], ["O", 0.6832, 0.9519, 0.7002], ["O", 0.6671, 0.5361, 0.9607], ["O", 0.0867, 0.3342, 0.6993], ["O", 0.2413, 0.0839, 0.618], ["Zr", 0.4333, 0.6588, 0.6357], ["O", 0.8743, 0.6387, 0.8135], ["O", 0.9656, 0.884, 0.8322], ["Zr", 0.6509, 0.0059, 0.8464], ["O", 0.9651, 0.9995, 0.9112], ["Zr", 0.7771, 0.6877, 0.6156], ["O", 0.103, 0.0253, 0.7918], ["Zr", 0.8304, 0.1433, 0.9114], ["O", 0.7367, 0.6003, 0.6723], ["O", 0.797, 0.1101, 0.8413], ["O", 0.5473, 0.3887, 0.812], ["O", 0.0555, 0.7952, 0.6608], ["O", 0.6876, 0.7439, 0.7601], ["O", 0.237, 0.1958, 0.5084], ["O", 0.6457, 0.0569, 0.571], ["Zr", 0.569, 0.6362, 0.5452], ["O", 0.0506, 0.5016, 0.7645], ["P", 0.0409, 0.8584, 0.7037], ["Zr", 0.9441, 0.1081, 0.8043], ["O", 0.2758, 0.7006, 0.6155], ["O", 0.9682, 0.7865, 0.735], ["O", 0.7415, 0.2923, 0.8987], ["O", 0.2883, 0.9366, 0.551], ["O", 0.0536, 0.0144, 0.5118], ["O", 0.0681, 0.1926, 0.5871], ["O", 0.9011, 0.4806, 0.9642], ["O", 0.8293, 0.4291, 0.7908], ["O", 0.9708, 0.2234, 0.9474], ["O", 0.5914, 0.7209, 0.6061], ["O", 0.4529, 0.7535, 0.6944], ["Zr", 0.6554, 0.9777, 0.6281], ["O", 0.0575, 0.6877, 0.9695], ["O", 0.3893, 0.9638, 0.7223], ["Zr", 0.9615, 0.3615, 0.7449], ["O", 0.7299, 0.5614, 0.5664], ["O", 0.7167, 0.2982, 0.5843], ["O", 0.8415, 0.9796, 0.7662], ["O", 0.303, 0.904, 0.7965], ["O", 0.8761, 0.1928, 0.7495], ["O", 0.0314, 0.2789, 0.7986], ["O", 0.2224, 0.1264, 0.7006], ["Zr", 0.6208, 0.6201, 0.9078], ["O", 0.7553, 0.1077, 0.9696], ["O", 0.4731, 0.5284, 0.5902], ["O", 0.3882, 0.5389, 0.8017], ["O", 0.1599, 0.9238, 0.9493], ["Zr", 0.2275, 0.4547, 0.6907], ["O", 0.1152, 0.4834, 0.9049], ["O", 0.3946, 0.5045, 0.6678], ["O", 0.3442, 0.1733, 0.7922], ["O", 0.5563, 0.1596, 0.8556], ["O", 0.5381, 0.7364, 0.9435], ["Zr", 0.115, 0.097, 0.9193], ["O", 0.985, 0.9773, 0.6928], ["O", 0.1021, 0.542, 0.658], ["O", 0.4634, 0.9654, 0.5043], ["O", 0.7267, 0.1303, 0.655], ["Zr", 0.374, 0.3448, 0.8025], ["O", 0.9401, 0.6627, 0.5938], ["O", 0.382, 0.3624, 0.4743], ["O", 0.3534, 0.378, 0.9722], ["O", 0.8105, 0.4083, 0.7013], ["O", 0.5069, 0.2293, 0.9343], ["Zr", 0.2566, 0.0566, 0.759], ["Zr", 0.8297, 0.4229, 0.5509], ["P", 0.6954, 0.4852, 0.694], ["O", 0.7496, 0.8455, 0.8401], ["P", 0.8332, 0.5168, 0.827], ["O", 0.2787, 0.5845, 0.9494], ["O", 0.1788, 0.7258, 0.7991], ["O", 0.3871, 0.2992, 0.8687], ["Zr", 0.841, 0.8052, 0.7852], ["O", 0.4702, 0.2725, 0.5713], ["O", 0.8719, 0.8733, 0.4814], ["Zr", 0.9718, 0.5869, 0.921], ["O", 0.2473, 0.6224, 0.7252], ["O", 0.6247, 0.5097, 0.7343], ["O", 0.9068, 0.3959, 0.6059], ["O", 0.6332, 0.4056, 0.6601], ["O", 0.7828, 0.8572, 0.6239], ["O", 0.1337, 0.1201, 0.9878], ["O", 0.1657, 0.8834, 0.7211], ["O", 0.223, 0.0312, 0.8692], ["O", 0.9999, 0.1782, 0.8685], ["Zr", 0.0643, 0.3419, 0.8605], ["Zr", 0.2018, 0.556, 0.7859], ["O", 0.4612, 0.2108, 0.6607], ["O", 0.4866, 0.9524, 0.6374], ["Zr", 0.5836, 0.3285, 0.8769], ["Zr", 0.1207, 0.208, 0.649], ["Zr", 0.2939, 0.4229, 0.9059], ["O", 0.9507, 0.4713, 0.507], ["O", 0.1293, 0.632, 0.4795], ["Zr", 0.2088, 0.76, 0.9325], ["O", 0.5455, 0.5212, 0.4983], ["Zr", 0.3715, 0.0651, 0.6619], ["Zr", 0.8349, 0.0663, 0.7059], ["O", 0.2202, 0.4215, 0.8364], ["O", 0.3443, 0.8405, 0.9785], ["Zr", 0.17, 0.0913, 0.5525], ["O", 0.5579, 0.9345, 0.7953], ["O", 0.6799, 0.737, 0.5075], ["O", 0.2589, 0.3347, 0.6398], ["O", 0.4306, 0.7642, 0.5373], ["Zr", 0.1471, 0.873, 0.836], ["O", 0.746, 0.2995, 0.505], ["O", 0.2978, 0.8391, 0.4794], ["O", 0.8196, 0.6841, 0.9092], ["O", 0.1889, 0.2718, 0.904], ["O", 0.8753, 0.8697, 0.9797], ["Zr", 0.6101, 0.2055, 0.5454], ["Zr", 0.5557, 0.5753, 0.7962], ["Zr", 0.8703, 0.8563, 0.8904], ["O", 0.9211, 0.4735, 0.8629], ["Zr", 0.4413, 0.3616, 0.6265], ["Zr", 0.1001, 0.6688, 0.62], ["O", 0.543, 0.6885, 0.8497], ["Zr", 0.8024, 0.295, 0.6422], ["O", 0.2898, 0.7903, 0.8755], ["O", 0.9358, 0.1928, 0.6651], ["O", 0.454, 0.7373, 0.7758], ["O", 0.3184, 0.081, 0.9442], ["Zr", 0.3128, 0.7805, 0.7377], ["O", 0.4821, 0.9581, 0.8761], ["P", 0.3692, 0.8732, 0.5203], ["O", 0.6069, 0.1383, 0.4765], ["O", 0.707, 0.5262, 0.8474], ["O", 0.4975, 0.4838, 0.8993], ["O", 0.0622, 0.7544, 0.8914], ["O", 0.2774, 0.3997, 0.7508], ["Zr", 0.5703, 0.858, 0.7353], ["O", 0.737, 0.976, 0.9041], ["Zr", 0.3898, 0.1125, 0.8873]]}, "definitions": "The barrier for holes is the channel's valence edge less the insulator's, and that for electrons is the insulator's conduction edge less the channel's. By our own rule, the glass's valence edge passes over one filled level for every 20 anions, which in oxides usually puts it 0.2 to 0.7 eV under the highest, and with nitrogen can put it further. Its conduction edge passes over up to as many empty levels that are spread over fewer than ten atoms.", "run_times": ["r²SCAN and HSE06 on the channel's crystal in our DFT code (8 atoms): 44 s on 16 vCPUs (Intel Xeon).", "melt, quench and vibrations of the glass with PET-MAD, 6 runs (107 atoms): 3,050 to 3,135 s each on 4 vCPUs (AMD EPYC).", "r²SCAN relaxation of the glass in our DFT code, 6 runs (107 atoms): 244 to 1,217 s each on 16 vCPUs (AMD EPYC, Intel Xeon).", "levels of the glass in our DFT code, once with HSE06 and twice with dielectric-dependent PBE0, 6 runs (107 atoms): 232 to 484 s each on 16 vCPUs (AMD EPYC, Intel Xeon).", "melt and quench of the insulator on the channel with PET-MAD, 10 runs (226 atoms): 833 to 1,445 s each on 16 vCPUs (AMD EPYC).", "r²SCAN relaxation of the stack in our DFT code, 10 runs (226 atoms): 252 to 714 s each on 16 vCPUs (AMD EPYC, Intel Xeon)."]}